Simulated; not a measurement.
{"formula": "Ir2InB", "space_group": "Imm2", "property": "plasma frequency and Fermi velocity", "method": {"name": "r²SCAN", "program": "The DFT code and BoltzTraP2 26.3.1", "known_error": "In our tests on 28 metals, its plasma frequencies missed the measured ones by 13% in the median and were mostly too high, most of all in the magnets Fe and FeSn, at 1.7 and 2.6 times the measured."}, "notes": ["BoltzTraP2 interpolated the bands from 605 irreducible k-points. The sums over the Fermi surface are at 300 K, without spin–orbit coupling. The plasma frequency is Drude's, unscreened. All electrons are taken to have one mean free path λ, which isn't calculated. Correlations that make electrons heavier are left out."], "structure": {"cell": {"a": 2.873, "b": 2.931, "c": 13.469}, "sites": [["Ir", "2a", 0, 0, 0], ["Ir", "2b", 0, 0.5, 0.32], ["In", "2a", 0, 0, 0.6415], ["B", "2b", 0, 0.5, 0.8828]], "relaxed_in": "r²SCAN", "starting_structure": "a calculated one from the Alexandria database"}, "values": {"plasma_frequency_eV": 4.66, "rms_fermi_velocity_1e5_m_per_s": 6.07, "resistivity_times_mean_free_path_1e-16_ohm_m2": 14.2, "lowest_plasma_frequency_eV": 3.54, "highest_plasma_frequency_eV": 6.06, "resistivity_times_mean_free_path_along_best_axis_1e-16_ohm_m2": 8.39, "resistivity_times_mean_free_path_along_worst_axis_1e-16_ohm_m2": 22.2}, "ground_state": {"method": "r²SCAN", "program": "dft", "energy_above_hull_meV_per_atom": 83, "magnetic_order": "none"}, "notes_on_the_results": {"notes": ["The plasma frequency is 6.06 eV along a, 3.99 along c and 3.54 along b, with a root mean square of 4.66. On their own k-mesh, these sums have 0.32 states per eV and atom at the Fermi level.", "The resistivity times λ is 8.39 × 10⁻¹⁶ Ω m² along a, 21.2 along c and 22.2 along b, with a harmonic mean of 14.2."]}, "run_times": {"this_property": ["r²SCAN single point with band energies, 3 runs (4 atoms, 800 k-points): from 23 s (bands at 229 k-points) to 39 s (bands at 605 k-points) on 4 vCPUs (Intel Xeon), summing to 94 s.", "BoltzTraP2, band interpolation and Boltzmann transport, 2 runs (4 atoms, 4 bands): 9 s (229 irreducible k-points) and 9 s (605 irreducible k-points) on 4 vCPUs (AMD EPYC).", "Together these used 7.5 vCPU-minutes."]}}